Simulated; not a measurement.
{"material": "amorphous C₇₀H₃₀ at 2.146 g/cm³", "nominal_atomic_percent": {"C": 70.0, "H": 30.0}, "how_its_cells_were_made": "Learned potentials (NEPs) cooled 6 melts of about 127 atoms (starting temperature 4000 K) at 35 to 140 K/ps, at the stated density. Of several coolings of each, the amorphous one of lowest energy was annealed by the learned potential PET-MAD. The amorphous ones were 5 from NEP89. VASP, in r²SCAN+rVV10 without spin, then relaxed each glass's atoms at 0 K. Springs hindered gas molecules from forming while it was hot. The density is an input. So fast a quench leaves far more dangling bonds than a real film has, and the composition may really crystallise or unmix.", "remarks": ["Some of these results are doubtful; see the notes after them."], "cells": 5, "density": {"method": "It's an input.", "g_per_cm3": 2.15}, "pressure": {"method": "The static pressure at that density, in r²SCAN+rVV10 by our DFT code.", "known_error": "It was within 1.5 GPa of VASP's in 19 films. It depends on the quench, and isn't a prediction of a deposited film's stress.", "gpa": 8.2}, "thermal_conductivity": {"method": "Calculated by the harmonic theory of Allen and Feldman, in r²SCAN+rVV10 without spin, by our plane-wave PAW DFT code. That relaxed each cell's atoms again at its volume, to 0.003 eV/Å, and found its force constants by perturbation theory, at 500 eV and the k-point (¼, ¼, ¼). They were interpolated to 4×4×4 wavevectors. The long-ranged forces of the Born charges are left out in every cell, where the filled and empty levels at that k-point, which may be a defect's, lie within 0.5 eV, and the levels there are smeared by 0.05 eV. A mode's diffusivity sums its couplings to the others by the heat flux, and we gave that sum's delta function a Gaussian's standard deviation of 2.6 to 2.7 meV, which is four spacings of the lower half of the modes. The modes have Bose–Einstein statistics, and the structure is frozen at every temperature. Anharmonicity, the long free paths of sound waves, any electrons' heat and a film's interfaces are left out.", "known_error": "It failed its check, and can read far too low. For 17 films of silicon nitride, silicon and carbon at room temperature, it gave a median 0.7 of the measured value, and 0.4 to 1.0 for eight in ten. It told them apart no better than one constant does. Hydrogenated silicon came out at a third of the measured value, and a bulk diamond-like carbon at under a tenth. Three carbon films read 0.8 to 1.5 at room temperature, and 0.4 to 0.9 at 100 K.", "numerical_tests": "In tests on ten networks' cells, more k-points moved the value at 300 K by 1% or less, and the Born charges' forces by up to 3%. Twice the atoms raised silicon's by 11%. VASP's force constants, with our own sum, agreed within about 1% in one cell.", "cautions": ["Some of these results are doubtful; see the notes after them."], "at_300_k_w_per_m_k": 1.35, "its_standard_error_over_the_cells": 0.06, "by_cell_at_300_k_w_per_m_k": {"1": 1.33, "2": 1.19, "3": 1.23, "4": 1.54, "5": 1.43}, "thermal_diffusivity_at_300_k_mm2_per_s": 0.724, "by_temperature_w_per_m_k": {"100 K": 0.387, "150 K": 0.665, "200 K": 0.926, "250 K": 1.15, "300 K": 1.35, "400 K": 1.64, "500 K": 1.83, "600 K": 1.97}, "notes_on_the_results": {"cautions": ["In every cell, halving or doubling the Gaussian changes the value at 100 K by 13 to 19%."]}}, "minimum_thermal_conductivity": {"method": "Cahill and Pohl's formula, for comparison, with the speeds of sound from Voigt's averages of VASP's r²SCAN+rVV10 elastic constants. For those a learned potential proposed how the ions follow a strain.", "known_error": "For 17 films, the value at 300 K was a median 0.75 of the measured one, and 0.55 to 1.5 for eight in ten. It told them apart no better than one constant does.", "longitudinal_and_transverse_speeds_km_per_s": [11.1, 6.27], "at_300_k_w_per_m_k": 1.9, "at_high_temperature_w_per_m_k": 3.7}, "thermodynamics": {"method": "Our harmonic sums over the same r²SCAN+rVV10 modes of our DFT code, at constant volume.", "known_error": "They weren't checked against measurements. They leave out anharmonicity, expansion, the glass transition and the configurational entropy.", "heat_capacity_j_per_g_k": {"100 K": 0.154, "150 K": 0.314, "200 K": 0.493, "250 K": 0.68, "300 K": 0.867, "400 K": 1.21, "500 K": 1.5, "600 K": 1.73}, "vibrational_entropy_at_300_k_j_per_k_and_mole_of_atoms": 4.76, "zero_point_energy_mev_per_atom": 212.0}, "vibrations": {"method": "Our sums over the same harmonic r²SCAN+rVV10 modes and Allen–Feldman diffusivities of our DFT code, with the cells pooled. A participation ratio is 1 where all atoms share a mode's energy equally.", "known_error": "They weren't checked against measurements. In four cells of various glasses, VASP's wavenumbers agreed within about 5 cm⁻¹ (root mean square). So small a cell describes the lowest band poorly, and overstates a localised mode's participation ratio.", "columns": ["per cent of the modes", "their mean diffusivity in mm²/s", "per cent of the conductivity at 300 K", "their mean participation ratio at Γ"], "by_wavenumber_per_cm": {"0 to 200": [3.3, 1.461, 21.3, 0.34], "200 to 400": [9.4, 0.884, 32.0, 0.37], "400 to 600": [11.7, 0.717, 24.3, 0.42], "600 to 800": [12.5, 0.59, 14.4, 0.39], "800 to 1000": [12.0, 0.358, 5.2, 0.3], "1000 to 1200": [11.4, 0.231, 1.8, 0.26], "1200 to 1400": [16.2, 0.136, 0.8, 0.22], "1400 to 1600": [10.4, 0.081, 0.2, 0.14], "1600 to 1800": [3.0, 0.036, 0.0, 0.06], "2800 to 3000": [1.1, 0.0, 0.0, 0.01], "3000 to 3200": [5.8, 0.002, 0.0, 0.01], "3200 to 3400": [3.1, 0.002, 0.0, 0.01], "3400 to 3600": [0.1, 0.0, 0.0, 0.01]}}, "notes_on_the_results": {"remarks": ["1 of the 6 melts ended with crystallites or stacked layers, and is left out."]}, "run_times": ["r²SCAN+rVV10 relaxation, perturbation theory and Allen–Feldman sums in our DFT code, 5 runs (126 to 127 atoms): 402 to 486 s each on 16 vCPUs (AMD EPYC)."]}